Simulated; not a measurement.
{"formula": "Mg4ZrPt5", "space_group": "P4/mmm", "property": "magnetic moments under pressure", "method": {"name": "r²SCAN, from cells of slightly less and more volume with the shape and atoms relaxed, at 0 K", "program": "dft", "known_error": "In our tests of r²SCAN on three strongly magnetic metals, the net moment's fall with pressure was within 12% of the measured one in two of them, but three times too small in YFe₂, and in 29 crystals whose d ln m/d ln V was 1 or more, another meta-GGA found no magnetic order in half, and typically differed by a factor of two in the rest."}, "notes": ["The values leave out spin–orbit coupling."], "caution": "The crystal's structure or ground state is in some doubt; see the notes after the results.", "structure": {"cell": {"a": 3.026, "c": 17.49}, "sites": [["Mg", "2g", 0, 0, 0.21], ["Mg", "2g", 0, 0, 0.4032], ["Zr", "1a", 0, 0, 0], ["Pt", "1d", 0.5, 0.5, 0.5], ["Pt", "2h", 0.5, 0.5, 0.1095], ["Pt", "2h", 0.5, 0.5, 0.3058]], "relaxed_in": "r²SCAN", "starting_structure": "a calculated one from the Alexandria database"}, "values": {"log_moment_slope_with_log_volume": null, "hydrostatic_bulk_modulus_GPa": 135}, "ground_state": {"method": "r²SCAN", "program": "dft", "energy_above_hull_meV_per_atom": 42, "magnetic_order": "antiferromagnetic", "kind_of_order_is_decided_in_this_method": false}, "notes_on_the_results": {"notes": ["With 2% less and more volume (steps of 0.02 in ln V), and the shape and atoms relaxed, in the same magnetic order, the pressure changes by +2.83 and −2.57 GPa, which is a bulk modulus of 135 GPa. Each 1% of volume changes a by 0.34% and c by 0.32%.", "The moments are too weak for a slope, at 0.038 μB per atom. From the squeezed cell to the stretched one, the integral of the spin density's size is 0.038, 0.038 and 0.039 μB per atom.", "The remaining notes are on the crystal's structure and ground state.", "The magnetic order is undecided, since the lowest states are too close to rank with confidence. DFT often gives a metal weak moments that the real one lacks, so this one's may not be real."]}, "run_times": {"this_property": ["r²SCAN relaxation in a fixed cell, 7 runs (20 atoms, 256 k-points, spin-polarised): from 28 s (1 step) to 1.7 min (3 steps) on 16 vCPUs, summing to 7.0 min."]}}